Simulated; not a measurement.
{"material": "amorphous SiO₂/largely crystalline HfO₂ with an oxide layer of 50% Ba and 50% Po", "family": "dipole layers between amorphous silica and largely crystalline hafnia", "design": {"dopant": "Ba", "codopant": "Po", "share": 50}, "added_cations_1e14_per_cm2": {"Ba": 3.63, "Po": 3.63}, "method": "Learned potentials made this structure. NEP89 quenched the two films, and PET-MAD relaxed them, and then, with every mass set to 25 u, melted the middle of the stack at 5000 K, held it at 3200 K for 4.5 ps, cooled it to 1400 K in 9 ps and then to 100 K, and relaxed it. r²SCAN at 500 eV (PAW, Γ point, dipole correction) then relaxed it for up to 12 steps, towards 0.12 eV/Å. Atoms tagged 0 stayed where the potentials put them, and those tagged 2 moved as one body. The undoped stacks' and crystalline oxides' values were calculated beforehand in the DFT code, with the same PAW files. A threshold shift is the vacuum step of a blank, which is the same stack with a layer of HfO₂, less this stack's.", "check_against_measurements": "This method missed its check: for six elements, differences between mean shifts were 0.32 V off, where 0.25 was allowed and predicting no change gives 0.44. That supports a large change's direction, and not its size. The other quantities are unchecked. No measured shift was compared for Ba. No measured shift was compared for Po.", "limits": "There is no silicon channel, gate metal or fixed charge, and the layer was put at the interface by hand. The potentials have no explicit long-range electrostatics. PET-MAD's energies favour large dipoles more than r²SCAN's do, so it probably exaggerates differences between layers. The slab's free faces can set its gap. The melt's height is fixed by an assumed volume for each oxide, which the added thickness mostly repeats.", "note": "This is one small glass. Its step scatters from glass to glass by 0.6 to 1.2 V, depending on the layer, so only the mean of many is a prediction. A state's shares are as the DFT code divides it among the atoms, and another division would give other shares.", "zero_of_the_shifts": "The blank only adds HfO₂ to HfO₂, which should shift nothing, yet its vacuum step lies 0.26 ± 0.05 V from that of the stack with no layer, for an unknown cause. So the zero of these shifts is unsure by about that much, and those from the blank were mostly more negative than the measured ones.", "threshold_shift_of_all_cells_V": {"mean": -1.152, "standard_error": 0.073, "cells": 127, "mean_from_the_stack_with_no_layer": -0.888}, "r2SCAN": {"vacuum_step_hafnia_less_silica_eV": 0.253, "slab_gap_eV": 3.492, "highest_filled_state_shares": {"Si": 0.0, "O": 0.94, "Hf": 0.05, "Ba": 0.0, "Po": 0.0}, "lowest_empty_state_shares": {"Si": 0.01, "O": 0.48, "Hf": 0.06, "Ba": 0.02, "Po": 0.44}, "threshold_shift_V": -1.793, "largest_force_left_eV_per_angstrom": 0.078, "dopants": {"Ba": {"effective_coordination_number": 6.27, "oxygen_bond_angstrom": 2.774, "share_of_its_oxygens_on_Si": 0.38, "share_of_its_oxygens_on_Hf": 0.65}, "Po": {"effective_coordination_number": 3.33, "oxygen_bond_angstrom": 2.044, "share_of_its_oxygens_on_Si": 0.29, "share_of_its_oxygens_on_Hf": 0.5}}, "Si_O_Si_bridges": 42, "oxygens_on_one_Si": 12, "O_O_bonds": 0}, "structure_from_the_learned_potentials": {"cell_angstrom": [10.5, 10.5, 30.0], "elements": "Si O Si O O O O Si Si Si O Si Si O O O O O Si O O O Si Si O O Si O O Si Si O Si O O O O O Si O O Si O O O O O Si Si O O O O Si Si O O O O O O Si Si O O O O Si O Si O O O Hf Hf O Hf Hf O Hf Hf O O O O O O O O O Hf Hf Hf O O O O O O O Hf Hf Hf Hf O O O O Hf O O O Hf O O Hf O O O O O Hf O O O O O Hf O O O O Hf O Hf Hf Hf Hf O O O O O Hf O Ba Ba Ba Po O O O O Ba O O Po O O O Po O Po O", "tags": "11111001000011011001110101010110000100111000010100101100000111001011101122211121121121111122211112121112121211111212221211212212111211111211122111111111111111111111", "positions_angstrom": [[7.276, 6.954, 9.911], [9.634, 2.287, 10.548], [6.252, 6.339, 12.614], [4.601, 2.266, 9.791], [7.264, 0.342, 9.985], [4.228, 0.771, 6.085], [3.615, 0.023, 8.439], [9.868, 5.984, 10.004], [8.544, 1.323, 6.201], [1.654, 8.799, 6.705], [7.317, 7.693, 6.182], [6.32, 3.353, 6.237], [8.783, 5.74, 15.736], [9.026, 4.655, 9.775], [10.498, 6.438, 8.626], [8.426, 3.886, 12.23], [8.855, 7.228, 10.356], [3.289, 8.769, 6.536], [4.272, 9.977, 7.054], [6.226, 8.189, 9.982], [4.556, 6.49, 14.868], [3.501, 2.033, 12.615], [1.027, 1.058, 5.916], [5.753, 3.196, 9.213], [3.034, 5.487, 8.102], [7.06, 3.059, 10.147], [7.544, 6.204, 6.824], [0.499, 0.274, 12.279], [8.376, 9.32, 8.065], [7.112, 0.172, 11.633], [8.514, 3.438, 10.693], [3.107, 3.1, 7.211], [0.102, 6.146, 7.046], [7.594, 2.522, 5.652], [7.888, 10.376, 5.785], [8.483, 0.833, 12.256], [9.104, 5.886, 6.517], [1.35, 9.315, 8.247], [1.569, 4.324, 10.824], [9.779, 10.373, 10.012], [3.1, 4.918, 10.779], [2.081, 4.222, 7.746], [1.308, 1.248, 7.522], [0.946, 4.78, 6.739], [2.177, 1.953, 5.138], [0.629, 5.804, 10.993], [8.712, 1.345, 7.845], [4.826, 8.069, 10.827], [7.343, 9.203, 6.785], [6.665, 4.953, 6.244], [5.739, 0.865, 12.144], [1.139, 9.95, 5.658], [3.982, 9.402, 11.104], [3.851, 5.552, 9.496], [8.544, 0.18, 8.969], [5.803, 9.532, 7.177], [6.145, 2.661, 7.715], [0.892, 7.412, 6.396], [7.179, 6.339, 8.403], [1.188, 3.424, 12.029], [1.392, 3.841, 9.212], [7.526, 3.911, 13.549], [2.012, 0.276, 8.633], [4.918, 3.121, 5.4], [7.284, 7.032, 13.635], [10.025, 1.533, 5.556], [1.997, 0.673, 10.166], [9.867, 0.89, 11.348], [5.224, 4.737, 9.23], [3.613, 2.255, 5.911], [3.914, 7.148, 9.825], [6.826, 5.96, 11.121], [1.937, 9.649, 23.013], [8.943, 7.978, 24.144], [0.204, 5.541, 22.535], [7.39, 6.596, 20.611], [8.954, 2.659, 22.041], [0.034, 5.501, 18.621], [8.952, 4.551, 23.041], [5.232, 1.454, 17.808], [3.743, 4.546, 19.051], [7.194, 6.732, 24.271], [7.668, 9.567, 15.106], [0.415, 10.488, 15.081], [5.441, 1.585, 23.718], [2.52, 0.21, 17.321], [9.414, 7.088, 15.095], [7.179, 9.157, 12.169], [3.281, 0.551, 14.612], [2.262, 8.23, 15.601], [3.684, 0.25, 23.55], [7.185, 0.249, 23.562], [5.44, 7.986, 24.137], [4.432, 3.498, 15.044], [3.671, 3.655, 21.158], [5.377, 10.094, 18.369], [1.349, 2.651, 15.899], [3.695, 9.172, 24.854], [1.596, 4.172, 18.53], [8.944, 1.581, 23.734], [10.163, 0.443, 19.846], [7.364, 3.093, 19.344], [4.948, 1.837, 14.157], [3.704, 5.544, 22.534], [3.374, 6.026, 20.424], [1.942, 1.585, 23.716], [3.666, 2.658, 18.082], [1.932, 7.079, 22.337], [7.211, 6.156, 18.673], [3.727, 1.218, 21.779], [8.94, 2.066, 20.005], [3.509, 8.85, 20.049], [1.96, 2.523, 21.783], [5.454, 4.558, 23.031], [5.672, 2.037, 19.817], [0.182, 0.247, 23.561], [5.434, 7.078, 22.331], [3.693, 6.73, 24.274], [5.733, 7.542, 18.548], [0.189, 9.167, 24.862], [5.859, 4.639, 19.0], [5.318, 5.099, 15.806], [7.183, 9.17, 24.862], [1.446, 6.984, 18.389], [1.953, 4.555, 23.032], [0.194, 6.727, 24.28], [7.221, 3.744, 21.364], [7.208, 5.542, 22.533], [0.212, 3.631, 21.538], [6.988, 2.382, 17.525], [6.186, 4.867, 13.356], [5.442, 9.65, 23.002], [3.902, 0.997, 11.052], [0.466, 9.004, 20.262], [1.69, 2.076, 17.878], [9.146, 7.93, 20.444], [5.412, 2.495, 21.881], [1.939, 7.981, 24.142], [8.635, 4.619, 18.911], [1.526, 1.69, 19.882], [0.061, 1.08, 21.77], [8.946, 7.074, 22.336], [8.937, 9.645, 23.016], [1.993, 7.586, 20.237], [10.434, 0.894, 17.895], [8.602, 1.413, 15.823], [1.953, 5.638, 15.516], [1.339, 8.604, 11.019], [1.093, 9.379, 16.716], [10.015, 5.238, 16.666], [5.487, 0.926, 15.861], [8.515, 4.485, 14.703], [3.99, 5.359, 17.246], [4.806, 8.882, 15.865], [0.184, 6.268, 20.581], [7.289, 5.853, 16.493], [5.502, 8.914, 20.019], [4.961, 7.248, 12.239], [6.939, 2.519, 14.044], [9.046, 7.158, 18.591], [1.595, 1.533, 14.099], [7.173, 1.29, 21.863], [8.61, 8.591, 13.715], [8.494, 9.709, 19.974]]}, "structure_after_r2SCAN": {"cell_angstrom": [10.5, 10.5, 30.0], "elements": "Si O Si O O O O Si Si Si O Si Si O O O O O Si O O O Si Si O O Si O O Si Si O Si O O O O O Si O O Si O O O O O Si Si O O O O Si Si O O O O O O Si Si O O O O Si O Si O O O Hf Hf O Hf Hf O Hf Hf O O O O O O O O O Hf Hf Hf O O O O O O O Hf Hf Hf Hf O O O O Hf O O O Hf O O Hf O O O O O Hf O O O O O Hf O O O O Hf O Hf Hf Hf Hf O O O O O Hf O Ba Ba Ba Po O O O O Ba O O Po O O O Po O Po O", "tags": "11111001000011011001110101010110000100111000010100101100000111001011101122211121121121111122211112121112121211111212221211212212111211111211122111111111111111111111", "positions_angstrom": [[7.267, 6.926, 9.921], [9.626, 2.239, 10.542], [6.184, 6.233, 12.595], [4.586, 2.26, 9.802], [7.266, 0.314, 9.982], [4.228, 0.771, 6.085], [3.615, 0.023, 8.439], [9.862, 5.954, 10.0], [8.544, 1.323, 6.201], [1.654, 8.799, 6.705], [7.317, 7.693, 6.182], [6.32, 3.353, 6.237], [8.7, 5.66, 15.72], [9.038, 4.614, 9.776], [10.498, 6.438, 8.626], [8.405, 3.798, 12.233], [8.847, 7.189, 10.371], [3.289, 8.769, 6.536], [4.272, 9.977, 7.054], [6.215, 8.157, 9.983], [4.508, 6.326, 14.841], [3.465, 1.938, 12.651], [1.027, 1.058, 5.916], [5.742, 3.18, 9.218], [3.034, 5.487, 8.102], [7.06, 3.033, 10.13], [7.544, 6.204, 6.824], [0.504, 0.201, 12.255], [8.376, 9.32, 8.065], [7.108, 0.12, 11.629], [8.512, 3.394, 10.688], [3.107, 3.1, 7.211], [0.102, 6.146, 7.046], [7.594, 2.522, 5.652], [7.888, 10.376, 5.785], [8.494, 0.754, 12.251], [9.104, 5.886, 6.517], [1.35, 9.315, 8.247], [1.569, 4.301, 10.813], [9.786, 10.344, 9.989], [3.094, 4.913, 10.776], [2.081, 4.222, 7.746], [1.308, 1.248, 7.522], [0.946, 4.78, 6.739], [2.177, 1.953, 5.138], [0.624, 5.772, 10.986], [8.712, 1.345, 7.845], [4.814, 8.038, 10.825], [7.343, 9.203, 6.785], [6.665, 4.953, 6.244], [5.737, 0.834, 12.115], [1.139, 9.95, 5.658], [3.979, 9.375, 11.108], [3.851, 5.544, 9.494], [8.544, 0.18, 8.969], [5.803, 9.532, 7.177], [6.145, 2.661, 7.715], [0.892, 7.412, 6.396], [7.179, 6.339, 8.403], [1.188, 3.378, 11.996], [1.398, 3.826, 9.2], [7.46, 3.809, 13.528], [2.012, 0.276, 8.633], [4.918, 3.121, 5.4], [7.191, 6.935, 13.628], [10.025, 1.533, 5.556], [1.99, 0.663, 10.164], [9.872, 0.839, 11.338], [5.218, 4.723, 9.224], [3.613, 2.255, 5.911], [3.904, 7.142, 9.797], [6.812, 5.914, 11.106], [1.814, 9.535, 22.978], [8.82, 7.864, 24.108], [0.081, 5.427, 22.5], [7.257, 6.536, 20.57], [8.836, 2.554, 22.017], [-0.062, 5.38, 18.598], [8.83, 4.438, 23.005], [5.154, 1.343, 17.812], [3.642, 4.401, 19.037], [7.071, 6.619, 24.236], [7.576, 9.421, 15.108], [0.341, 10.313, 15.053], [5.318, 1.472, 23.682], [2.378, 0.009, 17.324], [9.332, 7.012, 15.08], [7.126, 9.112, 12.171], [3.223, 0.384, 14.599], [2.157, 8.04, 15.624], [3.561, 0.136, 23.515], [7.062, 0.136, 23.527], [5.318, 7.872, 24.102], [4.397, 3.353, 15.073], [3.556, 3.548, 21.117], [5.292, 9.994, 18.406], [1.297, 2.494, 15.875], [3.573, 9.058, 24.818], [1.484, 4.041, 18.473], [8.821, 1.468, 23.698], [10.031, 0.334, 19.829], [7.262, 3.015, 19.318], [4.912, 1.701, 14.188], [3.581, 5.43, 22.498], [3.249, 5.909, 20.367], [1.82, 1.472, 23.68], [3.558, 2.506, 18.051], [1.809, 6.965, 22.301], [7.11, 6.082, 18.648], [3.61, 1.116, 21.751], [8.813, 1.961, 19.981], [3.402, 8.735, 20.061], [1.837, 2.417, 21.769], [5.331, 4.444, 22.995], [5.562, 1.964, 19.784], [0.06, 0.134, 23.525], [5.311, 6.964, 22.296], [3.57, 6.617, 24.239], [5.612, 7.448, 18.503], [0.066, 9.054, 24.827], [5.756, 4.555, 18.931], [5.251, 4.974, 15.839], [7.06, 9.057, 24.827], [1.319, 6.892, 18.352], [1.83, 4.442, 22.997], [0.071, 6.613, 24.245], [7.101, 3.649, 21.328], [7.086, 5.428, 22.498], [0.091, 3.534, 21.493], [6.883, 2.306, 17.496], [6.115, 4.737, 13.274], [5.319, 9.537, 22.966], [3.893, 0.975, 11.068], [0.362, 8.911, 20.232], [1.589, 1.911, 17.88], [9.042, 7.828, 20.414], [5.295, 2.39, 21.86], [1.817, 7.867, 24.107], [8.535, 4.537, 18.89], [1.415, 1.579, 19.866], [-0.064, 0.986, 21.744], [8.823, 6.961, 22.3], [8.814, 9.531, 22.981], [1.874, 7.475, 20.213], [10.312, 0.782, 17.876], [8.494, 1.229, 15.869], [1.894, 5.401, 15.494], [1.348, 8.569, 10.977], [0.981, 9.175, 16.702], [9.926, 5.137, 16.64], [5.438, 0.761, 15.86], [8.423, 4.424, 14.676], [3.869, 5.218, 17.216], [4.693, 8.721, 15.952], [0.071, 6.166, 20.544], [7.209, 5.773, 16.468], [5.379, 8.767, 20.01], [4.907, 7.158, 12.204], [6.896, 2.412, 14.042], [8.941, 7.076, 18.556], [1.536, 1.349, 14.142], [7.045, 1.182, 21.832], [8.508, 8.466, 13.724], [8.371, 9.602, 19.952]]}, "run_times": ["melt and quench of 2 cells with the learned potential PET-MAD, 64 runs (164 atoms): 2,503 to 6,316 s each on 4 vCPUs (AMD EPYC, Intel Xeon).", "r²SCAN relaxation, 127 runs (164 atoms): 469 to 2,619 s each on 16 vCPUs (AMD EPYC, Intel Xeon).", "HSE06 single point, 4 runs (164 atoms): 750 to 1,124 s each on 16 vCPUs (AMD EPYC, Intel Xeon)."]}